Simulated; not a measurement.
{"material": "amorphous SiO₂/largely crystalline HfO₂ with an oxide layer of 75% Mo and 25% Te", "family": "dipole layers between amorphous silica and largely crystalline hafnia", "design": {"dopant": "Te", "codopant": "Mo", "share": 75}, "added_cations_1e14_per_cm2": {"Mo": 5.44, "Te": 1.81}, "method": "Learned potentials made this structure. NEP89 quenched the two films, and PET-MAD relaxed them, and then, with every mass set to 25 u, melted the middle of the stack at 5000 K, held it at 3200 K for 4.5 ps, cooled it to 1400 K in 9 ps and then to 100 K, and relaxed it. r²SCAN at 500 eV (PAW, Γ point, dipole correction) then relaxed it for up to 12 steps, towards 0.12 eV/Å. Atoms tagged 0 stayed where the potentials put them, and those tagged 2 moved as one body. The undoped stacks' and crystalline oxides' values were calculated beforehand in the DFT code, with the same PAW files. A threshold shift is the vacuum step of a blank, which is the same stack with a layer of HfO₂, less this stack's.", "check_against_measurements": "This method missed its check: for six elements, differences between mean shifts were 0.32 V off, where 0.25 was allowed and predicting no change gives 0.44. That supports a large change's direction, and not its size. The other quantities are unchecked. No measured shift was compared for Mo. No measured shift was compared for Te.", "limits": "There is no silicon channel, gate metal or fixed charge, and the layer was put at the interface by hand. The potentials have no explicit long-range electrostatics. PET-MAD's energies favour large dipoles more than r²SCAN's do, so it probably exaggerates differences between layers. The slab's free faces can set its gap. The melt's height is fixed by an assumed volume for each oxide, which the added thickness mostly repeats.", "note": "This is one small glass. Its step scatters from glass to glass by 0.6 to 1.2 V, depending on the layer, so only the mean of many is a prediction. A state's shares are as the DFT code divides it among the atoms, and another division would give other shares.", "zero_of_the_shifts": "The blank only adds HfO₂ to HfO₂, which should shift nothing, yet its vacuum step lies 0.26 ± 0.05 V from that of the stack with no layer, for an unknown cause. So the zero of these shifts is unsure by about that much, and those from the blank were mostly more negative than the measured ones.", "threshold_shift_of_all_cells_V": {"mean": -0.479, "standard_error": 0.072, "cells": 123, "mean_from_the_stack_with_no_layer": -0.195}, "r2SCAN": {"vacuum_step_hafnia_less_silica_eV": -0.897, "slab_gap_eV": 2.021, "highest_filled_state_shares": {"O": 0.94, "Si": 0.0, "Hf": 0.05, "Mo": 0.0, "Te": 0.0}, "lowest_empty_state_shares": {"O": 0.38, "Si": 0.0, "Hf": 0.03, "Mo": 0.58, "Te": 0.01}, "threshold_shift_V": -0.394, "largest_force_left_eV_per_angstrom": 0.97, "dopants": {"Mo": {"effective_coordination_number": 4.15, "oxygen_bond_angstrom": 1.802, "share_of_its_oxygens_on_Si": 0.04, "share_of_its_oxygens_on_Hf": 0.63}, "Te": {"effective_coordination_number": 2.84, "oxygen_bond_angstrom": 1.866, "share_of_its_oxygens_on_Si": 0.17, "share_of_its_oxygens_on_Hf": 0.33}}, "Si_O_Si_bridges": 47, "oxygens_on_one_Si": 2, "O_O_bonds": 0}, "structure_from_the_learned_potentials": {"cell_angstrom": [10.5, 10.5, 31.0], "elements": "O Si O Si O O O Si Si Si Si O O O O O O O Si O O O O O O O O Si Si O O O Si Si Si Si O O O O O Si O Si Si O O Si O O O Si Si Si O O Si O O O O O O O O O O Si Si O O Si O O O Hf Hf O O O O Hf Hf O O Hf O O O Hf Hf O Hf O O O O O O Hf Hf Hf O Hf Hf O O O O O O O O O Hf Hf Hf O O O O Hf Hf O O O Hf O O Hf O Hf Hf O Hf O O O O Hf O O O O O O O O Mo Mo O O O O O Mo O O Mo O Mo O O O Mo O O O O O Te Te O O", "tags": "000111001000100001110011001000101100001100001110000111111100111110111110122111221122221221111121112222111211111111122221222222111121212122122222111111111111111111111111111111", "positions_angstrom": [[5.39, 8.342, 6.004], [2.246, 3.444, 6.087], [2.34, 6.485, 8.072], [3.563, 8.947, 11.114], [9.039, 5.276, 10.809], [6.406, 9.181, 12.844], [1.194, 2.421, 5.37], [0.856, 8.887, 6.586], [7.67, 4.62, 10.253], [4.861, 2.137, 6.702], [2.404, 6.354, 6.442], [0.125, 1.775, 7.695], [9.735, 9.437, 10.531], [1.341, 10.381, 6.148], [5.27, 7.155, 8.319], [6.27, 3.005, 6.714], [5.158, 4.375, 8.562], [3.053, 3.873, 9.911], [1.998, 1.205, 11.263], [5.64, 6.63, 13.085], [3.773, 2.955, 5.795], [7.704, 4.504, 8.598], [8.746, 10.413, 12.788], [3.812, 5.049, 12.063], [3.962, 6.274, 6.074], [1.108, 8.76, 8.183], [2.468, 8.062, 10.307], [6.443, 4.4, 7.567], [5.823, 9.786, 6.617], [7.312, 9.922, 6.028], [7.365, 10.459, 10.596], [1.628, 7.661, 5.847], [5.435, 5.292, 12.225], [6.29, 2.688, 11.784], [0.986, 2.712, 8.675], [5.941, 8.342, 9.175], [6.418, 5.698, 6.575], [5.719, 9.681, 8.246], [3.106, 0.02, 11.125], [8.763, 9.453, 19.699], [4.353, 1.982, 8.253], [0.433, 1.247, 6.191], [5.031, 0.62, 6.144], [8.786, 10.09, 6.581], [10.113, 9.92, 12.053], [5.025, 8.636, 10.464], [3.812, 8.507, 12.658], [1.553, 7.498, 9.085], [9.752, 8.802, 6.318], [9.444, 0.815, 5.729], [1.853, 4.984, 5.752], [2.651, 4.082, 11.469], [0.081, 5.159, 10.347], [5.232, 8.184, 13.405], [0.685, 0.632, 12.027], [2.22, 7.069, 18.241], [7.216, 10.424, 12.226], [5.117, 2.575, 10.667], [0.121, 3.906, 9.322], [8.699, 10.322, 8.196], [7.548, 8.208, 9.42], [6.355, 5.434, 10.847], [5.953, 3.874, 12.855], [0.372, 6.611, 9.712], [1.551, 1.68, 9.788], [2.088, 3.343, 7.686], [1.187, 4.823, 11.52], [8.385, 9.62, 9.63], [4.404, 3.183, 9.339], [7.611, 3.129, 10.933], [6.501, 1.326, 12.611], [5.295, 6.881, 6.717], [8.554, 2.31, 20.07], [7.791, 0.559, 25.626], [7.463, 9.309, 23.813], [4.88, 5.947, 21.535], [7.43, 0.572, 20.27], [0.844, 7.487, 21.962], [10.232, 0.564, 25.575], [4.934, 9.316, 23.617], [5.452, 9.968, 17.361], [9.07, 9.423, 17.504], [1.101, 4.059, 24.102], [2.54, 4.058, 25.628], [4.982, 7.564, 25.575], [8.937, 5.809, 25.202], [8.849, 7.542, 21.437], [7.791, 4.059, 25.63], [2.214, 2.309, 23.814], [9.998, 2.235, 21.529], [7.308, 7.686, 20.135], [6.161, 0.558, 21.984], [7.263, 3.954, 20.234], [0.725, 0.607, 21.95], [2.541, 0.558, 25.628], [8.781, 0.474, 21.742], [2.496, 2.556, 12.07], [8.191, 5.715, 16.607], [7.463, 2.311, 23.814], [3.686, 5.809, 25.203], [3.686, 9.308, 25.201], [6.351, 4.061, 24.103], [2.952, 5.342, 15.967], [9.94, 5.8, 21.532], [10.112, 9.372, 21.434], [2.213, 9.309, 23.813], [8.687, 4.203, 21.681], [6.251, 5.864, 20.04], [0.31, 10.423, 17.998], [8.695, 5.658, 19.478], [4.973, 7.197, 17.233], [6.138, 7.584, 21.937], [6.164, 9.374, 20.081], [0.812, 4.084, 21.972], [4.745, 2.083, 21.556], [1.1, 0.559, 24.102], [8.937, 2.31, 25.203], [10.232, 4.065, 25.572], [10.186, 2.316, 23.618], [5.041, 8.369, 14.995], [7.792, 7.559, 25.627], [1.101, 7.56, 24.1], [8.936, 9.309, 25.202], [2.541, 7.558, 25.626], [10.185, 9.318, 23.616], [10.185, 5.818, 23.616], [4.622, 9.36, 21.429], [0.662, 2.744, 19.87], [10.206, 9.529, 15.669], [2.197, 7.394, 20.274], [2.213, 5.808, 23.813], [3.05, 7.459, 16.599], [6.351, 7.559, 24.102], [3.621, 7.612, 21.752], [6.35, 0.559, 24.101], [7.401, 8.027, 18.09], [7.464, 5.808, 23.816], [10.232, 7.564, 25.572], [6.031, 2.221, 20.004], [3.686, 2.308, 25.204], [4.936, 2.315, 23.619], [4.981, 4.063, 25.574], [4.982, 0.561, 25.574], [4.935, 5.818, 23.618], [0.137, 4.65, 17.313], [3.612, 0.515, 21.598], [0.803, 3.756, 14.963], [1.653, 7.561, 15.068], [1.873, 4.039, 20.099], [7.479, 2.276, 16.99], [3.367, 9.055, 19.698], [0.946, 9.055, 19.97], [7.883, 0.721, 17.897], [3.124, 3.159, 20.998], [2.739, 9.444, 17.01], [1.961, 3.991, 16.459], [2.653, 1.086, 18.861], [7.664, 9.078, 15.898], [6.101, 8.568, 16.719], [5.868, 4.056, 21.894], [9.4, 5.856, 17.761], [7.306, 3.644, 18.09], [0.778, 5.675, 19.995], [3.245, 5.549, 20.448], [2.032, 10.057, 18.559], [8.946, 4.957, 13.904], [2.846, 2.597, 16.21], [10.008, 7.531, 17.562], [0.268, 8.702, 12.903], [6.032, 2.091, 16.173], [10.385, 7.974, 14.672], [9.649, 3.329, 14.082], [8.802, 2.644, 15.766], [2.378, 4.042, 18.36]]}, "structure_after_r2SCAN": {"cell_angstrom": [10.5, 10.5, 31.0], "elements": "O Si O Si O O O Si Si Si Si O O O O O O O Si O O O O O O O O Si Si O O O Si Si Si Si O O O O O Si O Si Si O O Si O O O Si Si Si O O Si O O O O O O O O O O Si Si O O Si O O O Hf Hf O O O O Hf Hf O O Hf O O O Hf Hf O Hf O O O O O O Hf Hf Hf O Hf Hf O O O O O O O O O Hf Hf Hf O O O O Hf Hf O O O Hf O O Hf O Hf Hf O Hf O O O O Hf O O O O O O O O Mo Mo O O O O O Mo O O Mo O Mo O O O Mo O O O O O Te Te O O", "tags": "000111001000100001110011001000101100001100001110000111111100111110111110122111221122221221111121112222111211111111122221222222111121212122122222111111111111111111111111111111", "positions_angstrom": [[5.39, 8.342, 6.004], [2.246, 3.444, 6.087], [2.34, 6.485, 8.072], [3.569, 8.95, 11.098], [9.037, 5.3, 10.788], [6.415, 9.171, 12.826], [1.194, 2.421, 5.37], [0.856, 8.887, 6.586], [7.681, 4.61, 10.25], [4.861, 2.137, 6.702], [2.404, 6.354, 6.442], [0.125, 1.775, 7.695], [9.759, 9.39, 10.487], [1.341, 10.381, 6.148], [5.27, 7.155, 8.319], [6.27, 3.005, 6.714], [5.158, 4.375, 8.562], [3.07, 3.846, 9.919], [2.005, 1.187, 11.249], [5.658, 6.62, 13.027], [3.773, 2.955, 5.795], [7.704, 4.504, 8.598], [8.8, 10.31, 12.776], [3.812, 5.029, 12.068], [3.962, 6.274, 6.074], [1.108, 8.76, 8.183], [2.475, 8.067, 10.294], [6.443, 4.4, 7.567], [5.823, 9.786, 6.617], [7.312, 9.922, 6.028], [7.401, 10.446, 10.597], [1.628, 7.661, 5.847], [5.439, 5.263, 12.203], [6.337, 2.673, 11.781], [0.986, 2.712, 8.675], [5.941, 8.342, 9.175], [6.418, 5.698, 6.575], [5.719, 9.681, 8.246], [3.133, 0.026, 11.096], [8.9, 9.221, 19.485], [4.353, 1.982, 8.253], [0.433, 1.247, 6.191], [5.031, 0.62, 6.144], [8.786, 10.09, 6.581], [10.156, 9.833, 12.012], [5.031, 8.635, 10.46], [3.816, 8.502, 12.634], [1.553, 7.498, 9.085], [9.752, 8.802, 6.318], [9.444, 0.815, 5.729], [1.853, 4.984, 5.752], [2.652, 4.069, 11.47], [0.079, 5.159, 10.346], [5.243, 8.164, 13.352], [0.707, 0.564, 11.998], [2.387, 6.818, 17.992], [7.262, 10.398, 12.228], [5.149, 2.548, 10.668], [0.121, 3.906, 9.322], [8.699, 10.322, 8.196], [7.548, 8.202, 9.404], [6.354, 5.408, 10.825], [5.952, 3.853, 12.833], [0.378, 6.61, 9.712], [1.55, 1.676, 9.782], [2.088, 3.343, 7.686], [1.19, 4.814, 11.508], [8.396, 9.603, 9.62], [4.43, 3.169, 9.352], [7.637, 3.113, 10.902], [6.589, 1.316, 12.605], [5.295, 6.881, 6.717], [8.674, 2.068, 19.846], [7.897, 0.31, 25.396], [7.569, 9.06, 23.583], [4.99, 5.695, 21.311], [7.55, 0.327, 20.056], [0.963, 7.231, 21.724], [10.338, 0.315, 25.345], [5.04, 9.066, 23.387], [5.6, 9.826, 17.29], [9.217, 9.187, 17.306], [1.206, 3.81, 23.872], [2.646, 3.809, 25.398], [5.087, 7.314, 25.345], [9.043, 5.56, 24.972], [8.97, 7.289, 21.212], [7.897, 3.81, 25.4], [2.32, 2.06, 23.584], [10.123, 1.988, 21.294], [7.427, 7.424, 19.932], [6.276, 0.311, 21.753], [7.369, 3.699, 20.01], [0.843, 0.366, 21.702], [2.647, 0.309, 25.398], [8.9, 0.232, 21.522], [2.47, 2.541, 12.073], [8.448, 5.471, 16.388], [7.569, 2.061, 23.585], [3.791, 5.559, 24.973], [3.792, 9.058, 24.972], [6.456, 3.811, 23.873], [3.282, 5.115, 15.772], [10.067, 5.547, 21.309], [10.238, 9.128, 21.198], [2.319, 9.06, 23.583], [8.798, 3.96, 21.452], [6.351, 5.62, 19.808], [0.445, 10.187, 17.771], [8.794, 5.412, 19.272], [5.124, 7.044, 17.117], [6.255, 7.329, 21.712], [6.301, 9.117, 19.867], [0.935, 3.846, 21.74], [4.858, 1.83, 21.329], [1.206, 0.31, 23.872], [9.043, 2.06, 24.973], [10.338, 3.815, 25.342], [10.292, 2.067, 23.388], [5.038, 8.284, 14.944], [7.898, 7.31, 25.397], [1.207, 7.31, 23.87], [9.042, 9.06, 24.972], [2.647, 7.308, 25.396], [10.291, 9.069, 23.386], [10.29, 5.569, 23.386], [4.745, 9.117, 21.204], [0.765, 2.519, 19.616], [10.331, 9.188, 15.488], [2.317, 7.149, 20.041], [2.319, 5.559, 23.583], [3.24, 7.251, 16.37], [6.456, 7.31, 23.872], [3.744, 7.369, 21.508], [6.456, 0.309, 23.871], [7.559, 7.805, 17.884], [7.569, 5.559, 23.586], [10.338, 7.315, 25.343], [6.149, 1.969, 19.781], [3.792, 2.059, 24.974], [5.042, 2.066, 23.389], [5.087, 3.814, 25.345], [5.088, 0.312, 25.344], [5.04, 5.569, 23.388], [0.336, 4.402, 17.218], [3.729, 0.264, 21.374], [0.854, 4.189, 14.769], [1.815, 7.308, 14.842], [1.999, 3.782, 19.854], [7.788, 2.068, 16.76], [3.483, 8.824, 19.462], [1.072, 8.807, 19.733], [8.079, 0.505, 17.674], [3.235, 2.889, 20.755], [2.869, 9.225, 16.774], [2.077, 3.936, 16.265], [2.789, 0.856, 18.613], [7.741, 8.925, 15.716], [6.224, 8.43, 16.608], [5.974, 3.809, 21.66], [9.59, 5.626, 17.612], [7.425, 3.403, 17.852], [0.886, 5.428, 19.738], [3.334, 5.29, 20.265], [2.172, 9.826, 18.328], [8.843, 4.394, 13.585], [2.541, 2.373, 15.814], [10.181, 7.296, 17.447], [0.354, 8.579, 12.769], [6.485, 1.863, 15.728], [10.551, 7.682, 14.454], [9.983, 3.1, 13.981], [9.272, 2.43, 15.726], [2.59, 3.794, 18.133]]}, "run_times": ["melt and quench of 2 cells with the learned potential PET-MAD, 64 runs (174 atoms): 2,649 to 7,517 s each on 4 vCPUs (AMD EPYC, Intel Xeon).", "r²SCAN relaxation, 128 runs (174 atoms): 119 to 996 s each on 16 vCPUs (AMD EPYC, Intel Xeon).", "HSE06 single point, 4 runs (174 atoms): 611 to 1,104 s each on 16 vCPUs (AMD EPYC, Intel Xeon)."]}